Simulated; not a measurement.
{"material": "amorphous B₅₂Si₃₅Ca₁₃ oxide", "nominal_atomic_percent": {"B": 19.92, "Ca": 4.98, "O": 61.69, "Si": 13.41}, "how_its_cells_were_made": "The learned potential PET-MAD-S 1.6 cooled 6 melts of about 100 atoms (starting temperature 3800 to 4500 K) at 100 to 120 K/ps, with its pressure corrected to DFT's, to 45% of their starting temperature, and then to 300 K in a few ps. VASP, in r²SCAN+rVV10 without spin, then relaxed each glass's atoms and volume at 0 K. Springs kept the hot anions from pairing. So fast a quench leaves more disorder than a real glass has, and the composition may really crystallise or unmix.", "cell": "Number 6 of 6. One cell's values scatter about the glass's.", "atoms_in_the_cell": {"B": 20, "Ca": 5, "O": 63, "Si": 14}, "structure": {"method": "A learned potential's quench, last relaxed in r²SCAN+rVV10 by our DFT code.", "cubic_cell_side_angstrom": 11.111, "positions_angstrom": {"B": [[8.26, 2.73, 2.56], [8.15, 8.59, 4.44], [3.47, 7.0, 9.78], [5.03, 4.31, 6.68], [2.52, 10.66, 2.65], [1.83, 1.75, 6.17], [5.38, 0.05, 10.44], [1.49, 6.59, 0.33], [11.06, 2.11, 0.5], [1.14, 5.42, 4.3], [0.69, 10.81, 8.87], [3.27, 2.82, 10.81], [5.24, 4.21, 0.27], [5.31, 0.49, 8.08], [8.66, 7.05, 2.73], [8.42, 9.09, 6.16], [0.51, 8.99, 6.98], [9.74, 6.2, 10.58], [8.89, 2.67, 4.98], [0.76, 6.53, 6.31]], "Ca": [[2.48, 3.03, 2.56], [10.63, 4.6, 2.23], [9.79, 8.25, 8.91], [0.88, 4.86, 9.29], [8.19, 0.22, 8.52]], "O": [[2.8, 1.66, 0.22], [1.86, 9.91, 3.58], [10.09, 6.05, 9.31], [6.2, 4.35, 1.2], [5.22, 5.65, 6.57], [10.04, 7.11, 2.52], [3.65, 6.88, 8.41], [0.42, 7.63, 7.07], [0.62, 9.56, 8.23], [1.9, 0.64, 5.37], [9.25, 5.24, 0.28], [5.94, 10.77, 2.71], [0.31, 9.68, 5.81], [0.54, 5.33, 6.93], [4.06, 3.52, 0.6], [5.97, 3.45, 6.21], [3.86, 3.86, 7.25], [0.96, 5.39, 0.46], [7.84, 1.87, 5.31], [4.11, 10.64, 10.59], [2.73, 9.27, 6.09], [5.14, 8.25, 6.71], [4.38, 10.7, 7.48], [7.82, 9.78, 5.06], [5.29, 1.48, 4.68], [6.34, 0.91, 7.12], [1.29, 2.87, 5.63], [0.1, 3.25, 7.85], [1.17, 7.69, 1.12], [4.66, 1.68, 8.67], [4.55, 7.14, 10.63], [2.2, 10.53, 1.35], [6.26, 6.82, 8.68], [7.34, 1.74, 2.49], [8.73, 7.87, 5.49], [3.49, 0.48, 3.06], [8.14, 10.68, 1.22], [1.54, 10.87, 9.94], [11.05, 0.71, 8.42], [2.9, 3.29, 9.57], [5.35, 4.76, 10.12], [5.97, 0.75, 0.35], [7.99, 5.91, 2.49], [9.69, 3.14, 5.95], [2.2, 6.85, 10.23], [0.55, 2.69, 1.56], [8.67, 9.44, 7.39], [1.36, 6.58, 5.09], [9.1, 2.95, 3.64], [9.46, 10.16, 10.11], [0.1, 2.65, 10.32], [7.12, 6.37, 0.08], [8.93, 2.18, 8.94], [8.01, 8.18, 3.17], [1.84, 5.01, 3.25], [6.03, 10.99, 9.25], [9.91, 7.52, 11.1], [10.29, 0.98, 0.67], [10.46, 9.6, 1.45], [4.79, 10.04, 4.87], [8.46, 3.58, 1.55], [2.39, 1.71, 7.42], [11.11, 4.7, 4.65]], "Si": [[4.31, 9.59, 6.35], [2.66, 0.06, 11.04], [1.72, 10.16, 5.18], [3.47, 2.61, 8.18], [6.35, 1.91, 5.86], [5.9, 6.32, 10.18], [4.92, 0.14, 3.85], [5.06, 6.91, 7.57], [6.88, 0.44, 1.66], [10.49, 2.21, 8.87], [7.76, 5.08, 1.06], [9.6, 10.64, 0.51], [10.71, 8.03, 1.32], [0.05, 3.86, 6.18]]}}, "density": {"method": "The volume that VASP's r²SCAN+rVV10 gave after the learned potential's quench.", "known_error": "It was 4% from the measured density (root mean square) in 45 oxide glasses and dense films.", "g_per_cm3": 2.2}, "thermal_conductivity": {"method": "Calculated by the harmonic theory of Allen and Feldman, in r²SCAN+rVV10 without spin, by our plane-wave PAW DFT code. That relaxed the cell's atoms again at its volume, to 0.003 eV/Å, and found its force constants by perturbation theory, at 500 eV and Γ. They were interpolated to 4×4×4 wavevectors, with the long-ranged forces of the Born charges. A mode's diffusivity sums its couplings to the others by the heat flux, and we gave that sum's delta function a Gaussian's standard deviation of 1.7 meV, which is four spacings of the lower half of the modes. The modes have Bose–Einstein statistics, and the structure is frozen at every temperature. Anharmonicity, the long free paths of sound waves, any electrons' heat and a film's interfaces are left out.", "known_error": "It usually reads low, and it failed its check on films. For about 55 bulk oxide glasses at room temperature, it gave a median 0.8 of the measured value, and 0.65 to 1.1 for eight in ten. About a quarter of those were measured as diffusivities, which we multiplied by our own heat capacities. For 19 oxide and nitride films the median was 0.8 too, but that range was 0.5 to 1.6, and it predicted the changes between one laboratory's films no better than assuming none. In–Zn and In–Ga–Zn oxides read 0.45 to 0.75, and no oxide of Hf or Zr could be checked. Other temperatures are nearly unchecked, and the cold values can be much lower still, as Si₃N₄'s was at 100 K.", "at_300_k_w_per_m_k": 0.679, "along_x_y_and_z_at_300_k_w_per_m_k": [0.527, 0.723, 0.788], "by_temperature_w_per_m_k": {"100 K": 0.344, "150 K": 0.469, "200 K": 0.559, "250 K": 0.627, "300 K": 0.679, "400 K": 0.755, "500 K": 0.806, "600 K": 0.841}}, "dielectric_response": {"method": "Perturbation theory in r²SCAN+rVV10 by our DFT code, on a shifted 2×2×2 mesh, with the ions' part from the harmonic modes at Γ. One soft mode can dominate that part in a cell.", "known_error": "These weren't themselves checked against measurements. In 356 oxide cells both constants were a median 2% above those of a method in VASP, whose static constant erred by about 25% against measured oxides. That one was 1.6 to 1.8 times too high for five of nine films with much La or Zr, and only 0.4 to 0.6 of the four highest measured constants, those of Nb₂O₅, SrTa₂O₆, LaLuO₃ and a bismuth borate.", "electronic_dielectric_constant": 2.26, "static_dielectric_constant": 4.68, "mean_born_charges_e": {"B": 2.19, "Ca": 2.3, "O": -1.6, "Si": 3.26}}, "run_times": ["r²SCAN+rVV10 relaxation, perturbation theory with a field and Allen–Feldman sums in our DFT code (102 atoms): 417 s on 16 vCPUs (AMD EPYC)."]}